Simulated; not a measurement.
{"formula": "LiNd4AgO8", "space_group": "Cmmm", "property": "relaxed structure and formation energy", "method": {"name": "r²SCAN", "program": "our DFT code", "known_error": "On compounds of trivalent lanthanides with 4f in the core in our tests, it missed measured volumes by 1.5% and five formation enthalpies by 0.1 eV per atom on average. Its competing phases and elements may have used any of our builds. Put on one zero, their energies agreed within 0.13 meV per atom in nine of ten, but about one magnetic run in fifty ended in another state."}, "notes": ["A learned potential took the relaxation's first steps, and DFT finished it. No distortion of lower symmetry was looked for, except any that an order of spins or orbitals brings, so the crystal may be unstable against one.", "The hull is built from a list of measured and predicted phases of these elements, in the same method. Most of those were relaxed by a learned potential and then loosely by DFT, which in a few left the potential's cell as it was.", "A label such as Nd1 counts that element's sites, in the structure's order.", "The formation energy is relative to bcc Li, fcc Ag, double hcp Nd and O₂ molecules.", "Our list of phases has no other structure of this formula, so none was compared.", "Nd is calculated as trivalent, with its 4f electrons held in the core, so their moment and levels are left out. Its PAW file is pslibrary's, regenerated with an added f projector that was set by agreement with VASP.", "Holding 4f in the core leaves false steps in formation energy from one lanthanide to the next. In our tests against measurement, and relative to La₂O₃, the sesquioxides in plain r²SCAN are bound too weakly by 0.4 eV for each Pr, 0.25 for Nd and 0.1 for Sm, and too strongly by up to 0.1 for Tb to Er and 0.2 for Tm. Gd's and Lu's, with 4f in the valence, are 0.15 and 0.2 too weak on that scale. The steps are smaller in alloys. The energy above the hull mostly cancels these steps. A frozen 4f shell overstates the lanthanides' contraction. In our r²SCAN tests against measured cells, insulators' volumes were typically 2% too large with Pr or Nd and 1 to 2% too small with Dy to Tm, against 0.5% too large with Y, La or Lu.", "In our tests on oxides and fluorides of Cu or Ag that is beyond divalent, the gap in r²SCAN was typically 45 to 65% narrower than HSE06's, which may itself be too wide."], "structure": {"cell": {"a": 5.675, "b": 12.145, "c": 5.675}, "sites": [["Li", "2a", 0, 0, 0], ["Ag", "2c", 0.5, 0, 0.5], ["Nd", "4i", 0, 0.3506, 0], ["Nd", "4j", 0, 0.1496, 0.5], ["O", "8m", 0.25, 0.25, 0.2498], ["O", "8o", 0.2511, 0, 0.2511]], "relaxed_in": "r²SCAN", "before_relaxation": {"source": "a calculated one, made by putting other elements into a structure from the Materials Project or the Crystallography Open Database and relaxing it with the learned potential PET-OMat", "space_group": "Cmmm", "cell": {"a": 5.7, "b": 12.24, "c": 5.7}, "sites": [["Li", "2a", 0, 0, 0], ["Ag", "2c", 0.5, 0, 0.5], ["Nd", "4i", 0, 0.3496, 0], ["Nd", "4j", 0, 0.1507, 0.5], ["O", "8m", 0.25, 0.25, 0.2494], ["O", "8o", 0.25, 0, 0.2507]]}}, "values": {"formation_energy_eV_per_atom": -2.874, "energy_above_hull_meV_per_atom": 0, "band_gap_eV": 1.21, "gap_is_direct": false, "least_direct_gap_eV": 1.38, "density_g_per_cm3": 6.96, "volume_Å3_per_atom": 13.97, "magnetic_order_without_4f_moments": "none", "dimensions_of_bonding": 3, "is_polar": false, "nearest_neighbours_Å": {"Ag–O": 2.0, "Li–O": 2.02, "Nd–O": 2.35}, "neighbours": {"Li": "4 O at 2.02 Å [LiO₄ square]", "Ag": "4 O at 2.00 Å [AgO₄ square]", "Nd1": "8 O (4 at 2.35 and 4 at 2.71 Å) [NdO₈ cube]", "Nd2": "8 O (4 at 2.35 and 4 at 2.71 Å) [NdO₈ cube]", "O1": "4 Nd at 2.35 Å", "O2": "1 Ag at 2.00 Å, 1 Li at 2.02 Å and 4 Nd at 2.71 Å"}, "shortest_distances_of_other_pairs_Å": {"Li–Nd": 3.37, "Ag–Nd": 3.37, "Nd–Nd": 3.63}, "lowest_mixture_of_other_formulas": [{"formula": "Nd3AgO6", "space_group": "P-1", "share_of_atoms": 0.476, "formation_energy_eV_per_atom": -2.798, "structure_is_from": "OQMD"}, {"formula": "Nd2O3", "space_group": "Ia-3", "share_of_atoms": 0.357, "formation_energy_eV_per_atom": -3.616, "structure_is_from": "the Materials Project"}, {"formula": "Li3AgO3", "space_group": "P4_2/mnm", "share_of_atoms": 0.167, "formation_energy_eV_per_atom": -1.434, "structure_is_by_analogy": true}], "energy_above_that_mixture_meV_per_atom": -11}, "notes_on_the_results": {"notes": ["Through its 4 O, Li shares edges with 8 Nd, and corners with 4 Ag. Through its 4 O, Ag shares edges with 8 Nd, and corners with 4 Li. Through its 8 O, each Nd shares a face with 1 Nd, edges with 2 Li, 2 Ag and 8 Nd, and corners with 4 Nd.", "No moments survive from a start with parallel spins.", "The band gap is indirect, from the zone-boundary point k = (0, 0, 0.5) to the zone-boundary point k = (0.5, 0.5, 0.5). The least direct gap lies at a point near k = (0.54, 0.02, 0.46). Here k is in the reciprocal axes of the conventional cell."]}, "run_times": {"relaxation_and_ground_state": ["The learned potential PET-OMat, first guess at the structure, which DFT may not use (14 atoms): 12 s on 4 vCPUs (AMD EPYC).", "Our DFT code, r²SCAN single point, 2 runs (14 atoms): 24 s (48 k-points, spin-polarised) and 28 s (200 k-points) on 4 vCPUs (Intel Xeon).", "Our DFT code, r²SCAN relaxation (14 atoms, 48 k-points, 6 steps): 19 s on 4 vCPUs (Intel Xeon).", "Our DFT code, r²SCAN single point with band energies, 5 runs (14 atoms, 48 k-points): from 6 s (bands at 8 k-points) to 27 s (bands at 27 k-points) on 4 vCPUs (Intel Xeon), summing to 90 s.", "Together these used 12 vCPU-minutes."]}}